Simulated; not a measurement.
{"material": "amorphous SiO₂/largely crystalline HfO₂ with an oxide layer of 50% Ca and 50% Zr", "family": "dipole layers between amorphous silica and largely crystalline hafnia", "design": {"dopant": "Zr", "codopant": "Ca", "share": 50}, "added_cations_1e14_per_cm2": {"Ca": 3.63, "Zr": 3.63}, "method": "Learned potentials made this structure. NEP89 quenched the two films, and PET-MAD relaxed them, and then, with every mass set to 25 u, melted the middle of the stack at 5000 K, held it at 3200 K for 4.5 ps, cooled it to 1400 K in 9 ps and then to 100 K, and relaxed it. r²SCAN at 500 eV (PAW, Γ point, dipole correction) then relaxed it for up to 12 steps, towards 0.12 eV/Å. Atoms tagged 0 stayed where the potentials put them, and those tagged 2 moved as one body. The undoped stacks' and crystalline oxides' values were calculated beforehand in the DFT code, with the same PAW files. A threshold shift is the vacuum step of a blank, which is the same stack with a layer of HfO₂, less this stack's.", "check_against_measurements": "This method missed its check: for six elements, differences between mean shifts were 0.32 V off, where 0.25 was allowed and predicting no change gives 0.44. That supports a large change's direction, and not its size. The other quantities are unchecked. No measured shift was compared for Ca. No measured shift was compared for Zr.", "limits": "There is no silicon channel, gate metal or fixed charge, and the layer was put at the interface by hand. The potentials have no explicit long-range electrostatics. PET-MAD's energies favour large dipoles more than r²SCAN's do, so it probably exaggerates differences between layers. The slab's free faces can set its gap. The melt's height is fixed by an assumed volume for each oxide, which the added thickness mostly repeats.", "note": "This is one small glass. Its step scatters from glass to glass by 0.6 to 1.2 V, depending on the layer, so only the mean of many is a prediction. A state's shares are as the DFT code divides it among the atoms, and another division would give other shares.", "zero_of_the_shifts": "The blank only adds HfO₂ to HfO₂, which should shift nothing, yet its vacuum step lies 0.26 ± 0.05 V from that of the stack with no layer, for an unknown cause. So the zero of these shifts is unsure by about that much, and those from the blank were mostly more negative than the measured ones.", "threshold_shift_of_all_cells_V": {"mean": -0.482, "standard_error": 0.075, "cells": 127, "mean_from_the_stack_with_no_layer": -0.213}, "r2SCAN": {"vacuum_step_hafnia_less_silica_eV": -0.756, "slab_gap_eV": 4.359, "highest_filled_state_shares": {"Si": 0.0, "O": 0.93, "Hf": 0.04, "Zr": 0.01, "Ca": 0.01}, "lowest_empty_state_shares": {"Si": 0.0, "O": 0.41, "Hf": 0.36, "Zr": 0.23, "Ca": 0.0}, "threshold_shift_V": -0.784, "largest_force_left_eV_per_angstrom": 0.074, "dopants": {"Ca": {"effective_coordination_number": 4.91, "oxygen_bond_angstrom": 2.35, "share_of_its_oxygens_on_Si": 0.55, "share_of_its_oxygens_on_Hf": 0.59}, "Zr": {"effective_coordination_number": 5.3, "oxygen_bond_angstrom": 2.08, "share_of_its_oxygens_on_Si": 0.39, "share_of_its_oxygens_on_Hf": 0.72}}, "Si_O_Si_bridges": 42, "oxygens_on_one_Si": 13, "O_O_bonds": 0}, "structure_from_the_learned_potentials": {"cell_angstrom": [10.5, 10.5, 29.0], "elements": "Si O Si O O O O Si Si Si O Si Si O O O O O Si O O O Si Si O O Si O O Si Si O Si O O O O O Si O O Si O O O O O Si Si O O O O Si Si O O O O O O Si Si O O O O Si O Si O O O Hf Hf O Hf Hf O Hf Hf O O O O O O O O O Hf Hf Hf O O O O O O O Hf Hf Hf Hf O O O O Hf O O O Hf O O Hf O O O O O Hf O O O O O Hf O O O O Hf O Hf Hf Hf Hf O O O O O Hf Zr O Zr Ca O O Ca O Ca Ca O O O O O O O Zr Zr O", "tags": "11111001000011011001110101010110000100111000010100101100000111001011101122211121121121111122211112121112121211111212221211212212111211111211122111111111111111111111", "positions_angstrom": [[6.478, 6.774, 9.707], [7.973, 9.891, 12.18], [2.048, 4.297, 10.525], [9.202, 9.45, 14.053], [7.172, 0.208, 9.829], [4.228, 0.771, 5.997], [3.615, 0.023, 8.351], [10.176, 6.068, 10.182], [8.544, 1.323, 6.113], [1.654, 8.799, 6.617], [7.317, 7.693, 6.094], [6.32, 3.353, 6.149], [7.673, 4.336, 10.931], [9.101, 6.714, 14.295], [10.498, 6.438, 8.538], [7.208, 3.216, 9.882], [0.315, 1.3, 12.207], [3.289, 8.769, 6.448], [4.272, 9.977, 6.966], [7.034, 8.168, 10.279], [0.839, 9.314, 11.922], [9.12, 4.818, 10.389], [1.027, 1.058, 5.828], [5.786, 3.174, 9.102], [3.034, 5.487, 8.014], [5.336, 4.685, 8.769], [7.544, 6.204, 6.737], [9.77, 7.225, 11.218], [8.376, 9.32, 7.977], [7.566, 9.482, 13.896], [7.492, 6.749, 14.397], [3.107, 3.1, 7.123], [0.102, 6.146, 6.958], [7.594, 2.522, 5.564], [7.888, 10.376, 5.697], [4.669, 2.42, 9.884], [9.104, 5.886, 6.43], [1.35, 9.315, 8.159], [0.449, 0.114, 11.089], [9.78, 0.13, 9.939], [1.026, 5.479, 10.838], [2.081, 4.222, 7.658], [1.308, 1.248, 7.434], [0.946, 4.78, 6.651], [2.177, 1.953, 5.05], [2.184, 3.118, 11.563], [8.712, 1.345, 7.757], [6.94, 9.58, 11.013], [7.343, 9.203, 6.697], [6.665, 4.953, 6.156], [7.36, 9.447, 15.647], [1.139, 9.95, 5.57], [5.433, 9.704, 11.736], [4.122, 5.622, 9.189], [8.544, 0.18, 8.881], [5.803, 9.532, 7.089], [6.145, 2.661, 7.627], [0.892, 7.412, 6.309], [7.179, 6.339, 8.315], [8.434, 3.312, 14.705], [1.563, 3.673, 9.088], [7.108, 3.865, 13.984], [2.012, 0.276, 8.545], [4.918, 3.121, 5.312], [6.726, 5.667, 10.88], [10.025, 1.533, 5.468], [1.806, 0.542, 10.124], [5.008, 10.333, 13.274], [4.872, 7.044, 9.435], [3.613, 2.255, 5.823], [3.469, 5.1, 10.562], [3.718, 9.667, 17.04], [2.123, 9.759, 22.101], [9.129, 8.087, 23.231], [0.39, 5.651, 21.623], [0.338, 6.571, 19.755], [9.136, 2.794, 21.015], [9.339, 2.866, 16.591], [9.139, 4.661, 22.129], [3.904, 6.09, 17.552], [5.661, 8.363, 19.725], [7.38, 6.842, 23.359], [2.641, 3.413, 14.237], [7.354, 1.25, 20.808], [5.628, 1.695, 22.806], [6.468, 0.307, 13.823], [9.129, 2.047, 19.012], [0.405, 3.965, 15.745], [2.23, 1.456, 19.241], [7.476, 9.182, 19.921], [3.87, 0.36, 22.638], [7.372, 0.359, 22.65], [5.627, 8.096, 23.225], [3.138, 4.535, 16.614], [3.858, 3.71, 20.576], [2.112, 7.077, 17.635], [0.619, 2.193, 17.415], [3.882, 9.282, 23.941], [0.965, 10.084, 17.162], [9.13, 1.691, 22.821], [0.318, 0.738, 18.811], [0.02, 7.783, 13.071], [4.01, 0.608, 18.698], [3.89, 5.654, 21.621], [3.875, 1.904, 16.973], [2.129, 1.695, 22.803], [3.761, 6.369, 19.642], [2.118, 7.188, 21.425], [7.429, 6.039, 17.71], [4.104, 1.133, 20.814], [9.056, 7.493, 17.598], [9.039, 10.135, 18.148], [2.127, 2.719, 21.005], [5.64, 4.668, 22.118], [5.723, 4.785, 17.596], [0.369, 0.357, 22.648], [5.62, 7.188, 21.419], [3.88, 6.84, 23.362], [1.95, 0.992, 14.967], [0.375, 9.277, 23.95], [5.592, 2.018, 18.955], [7.422, 0.744, 18.804], [7.369, 9.28, 23.95], [7.335, 1.989, 17.067], [2.139, 4.665, 22.12], [0.38, 6.836, 23.368], [7.379, 3.777, 20.564], [7.395, 5.652, 21.621], [0.416, 3.738, 20.574], [5.837, 3.275, 14.823], [3.928, 0.934, 12.763], [5.629, 9.76, 22.089], [5.605, 2.94, 16.843], [3.768, 9.162, 19.648], [2.071, 2.882, 16.156], [9.239, 8.116, 19.514], [5.621, 2.761, 21.011], [2.126, 8.091, 23.23], [5.603, 7.433, 17.964], [7.461, 6.491, 19.677], [0.278, 1.233, 20.848], [9.133, 7.184, 21.423], [9.123, 9.755, 22.104], [2.017, 7.822, 19.482], [9.547, 9.618, 16.154], [4.194, 7.121, 15.813], [2.249, 9.634, 15.703], [0.139, 6.183, 16.169], [5.869, 10.023, 18.146], [4.318, 9.442, 14.432], [8.918, 1.452, 13.419], [1.449, 6.637, 13.628], [4.145, 0.583, 10.517], [3.282, 5.614, 14.234], [6.855, 8.027, 13.588], [8.71, 4.674, 17.266], [6.762, 5.441, 13.815], [6.946, 6.896, 15.915], [7.52, 3.523, 12.381], [0.628, 8.506, 15.227], [0.498, 9.199, 19.631], [2.192, 1.926, 13.104], [5.464, 8.712, 16.284], [9.499, 1.01, 15.608]]}, "structure_after_r2SCAN": {"cell_angstrom": [10.5, 10.5, 29.0], "elements": "Si O Si O O O O Si Si Si O Si Si O O O O O Si O O O Si Si O O Si O O Si Si O Si O O O O O Si O O Si O O O O O Si Si O O O O Si Si O O O O O O Si Si O O O O Si O Si O O O Hf Hf O Hf Hf O Hf Hf O O O O O O O O O Hf Hf Hf O O O O O O O Hf Hf Hf Hf O O O O Hf O O O Hf O O Hf O O O O O Hf O O O O O Hf O O O O Hf O Hf Hf Hf Hf O O O O O Hf Zr O Zr Ca O O Ca O Ca Ca O O O O O O O Zr Zr O", "tags": "11111001000011011001110101010110000100111000010100101100000111001011101122211121121121111122211112121112121211111212221211212212111211111211122111111111111111111111", "positions_angstrom": [[6.476, 6.822, 9.692], [8.105, 9.969, 12.084], [2.056, 4.352, 10.505], [9.374, 9.753, 13.99], [7.166, 0.236, 9.79], [4.228, 0.771, 5.997], [3.615, 0.023, 8.351], [10.198, 6.147, 10.188], [8.544, 1.323, 6.113], [1.654, 8.799, 6.617], [7.317, 7.693, 6.094], [6.32, 3.353, 6.149], [7.675, 4.421, 10.91], [9.289, 6.955, 14.257], [10.498, 6.438, 8.538], [7.214, 3.28, 9.881], [0.376, 1.412, 12.186], [3.289, 8.769, 6.448], [4.272, 9.977, 6.966], [7.041, 8.206, 10.271], [0.97, 9.444, 11.865], [9.102, 4.938, 10.378], [1.027, 1.058, 5.828], [5.795, 3.201, 9.098], [3.034, 5.487, 8.014], [5.333, 4.703, 8.743], [7.544, 6.204, 6.737], [9.864, 7.344, 11.202], [8.376, 9.32, 7.977], [7.746, 9.709, 13.813], [7.684, 6.984, 14.347], [3.107, 3.1, 7.123], [0.102, 6.146, 6.958], [7.594, 2.522, 5.564], [7.888, 10.376, 5.697], [4.674, 2.446, 9.867], [9.104, 5.886, 6.43], [1.35, 9.315, 8.159], [0.485, 0.236, 11.07], [9.801, 0.178, 9.924], [1.02, 5.506, 10.853], [2.081, 4.222, 7.658], [1.308, 1.248, 7.434], [0.946, 4.78, 6.651], [2.177, 1.953, 5.05], [2.223, 3.164, 11.513], [8.712, 1.345, 7.757], [7.001, 9.626, 11.0], [7.343, 9.203, 6.697], [6.665, 4.953, 6.156], [7.525, 9.739, 15.563], [1.139, 9.95, 5.57], [5.526, 9.8, 11.757], [4.134, 5.652, 9.166], [8.544, 0.18, 8.881], [5.803, 9.532, 7.089], [6.145, 2.661, 7.627], [0.892, 7.412, 6.309], [7.179, 6.339, 8.315], [8.63, 3.62, 14.663], [1.553, 3.704, 9.086], [7.275, 4.103, 13.953], [2.012, 0.276, 8.545], [4.918, 3.121, 5.312], [6.681, 5.714, 10.869], [10.025, 1.533, 5.468], [1.83, 0.631, 10.095], [5.182, 10.574, 13.234], [4.877, 7.084, 9.387], [3.613, 2.255, 5.823], [3.472, 5.166, 10.541], [3.943, 9.978, 17.003], [2.374, 10.136, 21.993], [9.38, 8.465, 23.123], [0.641, 6.028, 21.515], [0.588, 6.935, 19.629], [9.39, 3.173, 20.914], [9.588, 3.182, 16.534], [9.39, 5.039, 22.02], [4.145, 6.404, 17.452], [5.923, 8.743, 19.632], [7.631, 7.22, 23.251], [2.816, 3.595, 14.132], [7.615, 1.643, 20.706], [5.879, 2.072, 22.698], [6.669, 0.565, 13.69], [9.385, 2.41, 18.887], [0.65, 4.257, 15.68], [2.469, 1.804, 19.149], [7.727, 9.563, 19.863], [4.122, 0.737, 22.53], [7.623, 0.736, 22.542], [5.878, 8.473, 23.117], [3.388, 4.838, 16.5], [4.11, 4.086, 20.473], [2.367, 7.458, 17.503], [0.875, 2.457, 17.3], [4.133, 9.659, 23.833], [1.159, 10.318, 17.099], [9.381, 2.069, 22.713], [0.564, 1.065, 18.724], [0.2, 7.942, 13.031], [4.244, 0.953, 18.627], [4.141, 6.031, 21.513], [4.105, 2.219, 16.908], [2.38, 2.073, 22.695], [3.961, 6.705, 19.527], [2.37, 7.566, 21.316], [7.682, 6.366, 17.637], [4.341, 1.523, 20.719], [9.272, 7.866, 17.489], [9.272, 10.465, 18.093], [2.382, 3.093, 20.903], [5.891, 5.045, 22.01], [5.965, 5.126, 17.54], [0.62, 0.735, 22.54], [5.872, 7.565, 21.311], [4.131, 7.218, 23.254], [2.171, 1.175, 14.955], [0.626, 9.655, 23.842], [5.828, 2.376, 18.872], [7.67, 1.111, 18.716], [7.62, 9.658, 23.842], [7.562, 2.339, 16.996], [2.39, 5.043, 22.012], [0.631, 7.214, 23.26], [7.632, 4.163, 20.449], [7.646, 6.029, 21.513], [0.67, 4.12, 20.458], [6.008, 3.556, 14.802], [4.084, 1.132, 12.693], [5.88, 10.138, 21.981], [5.822, 3.272, 16.825], [4.013, 9.518, 19.586], [2.324, 3.152, 16.067], [9.479, 8.494, 19.413], [5.874, 3.143, 20.918], [2.377, 8.468, 23.122], [5.823, 7.764, 17.896], [7.717, 6.881, 19.582], [0.518, 1.617, 20.744], [9.384, 7.562, 21.315], [9.374, 10.132, 21.996], [2.268, 8.177, 19.37], [9.749, 9.897, 16.084], [4.408, 7.425, 15.725], [2.455, 9.802, 15.694], [0.363, 6.468, 16.15], [6.111, 10.375, 18.085], [4.524, 9.725, 14.427], [9.027, 1.711, 13.417], [1.656, 6.844, 13.559], [4.189, 0.586, 10.482], [3.487, 5.814, 14.158], [7.026, 8.248, 13.55], [8.979, 5.021, 17.194], [6.982, 5.678, 13.736], [7.148, 7.155, 15.856], [7.584, 3.642, 12.371], [0.798, 8.746, 15.135], [0.751, 9.556, 19.568], [2.312, 2.047, 13.089], [5.667, 9.023, 16.232], [9.694, 1.308, 15.57]]}, "run_times": ["melt and quench of 2 cells with the learned potential PET-MAD, 64 runs (164 atoms): 1,963 to 5,732 s each on 4 vCPUs (AMD EPYC, Intel Xeon).", "r²SCAN relaxation, 127 runs (164 atoms): 104 to 916 s each on 16 vCPUs (AMD EPYC, Intel Xeon).", "HSE06 single point, 4 runs (164 atoms): 477 to 692 s each on 16 vCPUs (AMD EPYC, Intel Xeon)."]}